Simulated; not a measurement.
{"material": "amorphous SiO₂/largely crystalline HfO₂ with an oxide layer of 75% B and 25% Ga", "family": "dipole layers between amorphous silica and largely crystalline hafnia", "design": {"dopant": "B", "codopant": "Ga", "share": 25}, "added_cations_1e14_per_cm2": {"B": 5.44, "Ga": 1.81}, "method": "Learned potentials made this structure. NEP89 quenched the two films, and PET-MAD relaxed them, and then, with every mass set to 25 u, melted the middle of the stack at 5000 K, held it at 3200 K for 4.5 ps, cooled it to 1400 K in 9 ps and then to 100 K, and relaxed it. r²SCAN at 500 eV (PAW, Γ point, dipole correction) then relaxed it for up to 12 steps, towards 0.12 eV/Å. Atoms tagged 0 stayed where the potentials put them, and those tagged 2 moved as one body. The undoped stacks' and crystalline oxides' values were calculated beforehand in the DFT code, with the same PAW files. A threshold shift is the vacuum step of a blank, which is the same stack with a layer of HfO₂, less this stack's.", "check_against_measurements": "This method missed its check: for six elements, differences between mean shifts were 0.32 V off, where 0.25 was allowed and predicting no change gives 0.44. That supports a large change's direction, and not its size. The other quantities are unchecked. No measured shift was compared for B. No measured shift was compared for Ga.", "limits": "There is no silicon channel, gate metal or fixed charge, and the layer was put at the interface by hand. The potentials have no explicit long-range electrostatics. PET-MAD's energies favour large dipoles more than r²SCAN's do, so it probably exaggerates differences between layers. The slab's free faces can set its gap. The melt's height is fixed by an assumed volume for each oxide, which the added thickness mostly repeats.", "note": "This is one small glass. Its step scatters from glass to glass by 0.6 to 1.2 V, depending on the layer, so only the mean of many is a prediction. A state's shares are as the DFT code divides it among the atoms, and another division would give other shares.", "zero_of_the_shifts": "The blank only adds HfO₂ to HfO₂, which should shift nothing, yet its vacuum step lies 0.26 ± 0.05 V from that of the stack with no layer, for an unknown cause. So the zero of these shifts is unsure by about that much, and those from the blank were mostly more negative than the measured ones.", "threshold_shift_of_all_cells_V": {"mean": 0.026, "standard_error": 0.08, "cells": 128, "mean_from_the_stack_with_no_layer": 0.29}, "r2SCAN": {"vacuum_step_hafnia_less_silica_eV": -2.28, "slab_gap_eV": 3.652, "highest_filled_state_shares": {"O": 0.96, "Si": 0.0, "Hf": 0.03, "Ga": 0.0, "B": 0.0}, "lowest_empty_state_shares": {"O": 0.39, "Si": 0.0, "Hf": 0.6, "Ga": 0.0, "B": 0.0}, "threshold_shift_V": 1.273, "largest_force_left_eV_per_angstrom": 0.091, "dopants": {"B": {"effective_coordination_number": 2.96, "oxygen_bond_angstrom": 1.371, "share_of_its_oxygens_on_Si": 0.17, "share_of_its_oxygens_on_Hf": 0.83}, "Ga": {"effective_coordination_number": 4.84, "oxygen_bond_angstrom": 1.947, "share_of_its_oxygens_on_Si": 0.1, "share_of_its_oxygens_on_Hf": 0.9}}, "Si_O_Si_bridges": 46, "oxygens_on_one_Si": 4, "O_O_bonds": 0}, "structure_from_the_learned_potentials": {"cell_angstrom": [10.5, 10.5, 29.0], "elements": "O Si O Si O O O O O O Si O Si O O O O Si O Si O O O Si O O Si O O O O Si Si Si O O Si O Si O O O O O O O Si Si Si O Si O Si Si O Si O O O O Si O Si Si O O O O O O Si O O Hf O O Hf Hf Hf Hf O Hf O O Hf O Hf Hf Hf Hf O Hf O O O Hf O O Hf Hf O O O O O O O O O O O Hf Hf O O O O O Hf O Hf Hf O Hf Hf O O O Hf O O O O O O O Hf O O O O O O O O O O O Ga B B B Ga O O B O O O O O B O B", "tags": "01110011101001001010010001100110000011100011000111010000011110111111101121121222211212222111122112211222212212121121222121121112222112111112121111111111111111111111", "positions_angstrom": [[3.092, 1.121, 7.747], [2.127, 8.404, 13.304], [7.638, 7.056, 10.702], [7.104, 8.543, 11.12], [2.183, 6.984, 5.956], [3.866, 6.94, 7.996], [1.854, 2.247, 9.706], [10.366, 7.385, 10.64], [4.187, 2.58, 11.121], [9.058, 6.115, 8.665], [2.923, 10.11, 10.985], [5.565, 9.463, 7.588], [1.804, 0.98, 8.712], [0.466, 4.919, 9.988], [3.583, 2.873, 5.933], [0.832, 9.074, 6.594], [8.548, 1.402, 10.567], [8.568, 6.41, 7.154], [2.033, 10.128, 9.61], [7.041, 9.083, 8.15], [3.903, 4.361, 8.23], [0.485, 8.106, 13.14], [1.005, 6.893, 8.267], [4.42, 4.039, 6.716], [9.868, 6.897, 6.265], [3.554, 10.229, 17.231], [5.319, 1.46, 10.816], [9.535, 0.22, 5.586], [8.294, 2.97, 8.215], [2.352, 0.872, 11.876], [4.462, 0.072, 10.571], [8.001, 0.454, 6.119], [0.483, 0.132, 6.321], [3.167, 1.306, 6.142], [6.786, 10.088, 5.381], [8.024, 4.979, 6.532], [1.662, 4.961, 11.091], [6.599, 5.271, 12.277], [8.138, 4.704, 12.151], [7.524, 7.674, 7.396], [7.779, 2.079, 5.94], [0.487, 0.898, 7.768], [6.919, 9.283, 9.715], [9.174, 5.928, 12.511], [7.997, 10.326, 7.648], [5.934, 3.531, 6.922], [3.774, 6.914, 6.352], [7.836, 2.653, 9.761], [2.586, 2.3, 11.168], [2.727, 8.736, 11.794], [7.532, 3.424, 6.864], [5.358, 5.874, 9.916], [3.947, 5.738, 9.103], [5.308, 9.598, 5.991], [4.627, 8.132, 5.64], [0.841, 7.464, 6.743], [4.285, 0.281, 5.574], [6.263, 2.157, 9.673], [6.363, 1.149, 12.031], [7.97, 9.576, 11.997], [7.933, 0.712, 11.931], [4.343, 5.45, 5.888], [10.462, 6.348, 9.39], [6.192, 6.396, 11.185], [8.146, 3.993, 10.662], [1.234, 5.892, 12.305], [1.935, 3.577, 11.858], [2.892, 5.644, 10.301], [7.243, 3.19, 18.14], [1.712, 0.873, 5.509], [10.466, 6.882, 12.199], [4.889, 1.611, 16.71], [3.668, 3.139, 21.612], [6.624, 10.068, 19.073], [4.86, 4.017, 16.722], [8.868, 8.385, 23.567], [2.937, 3.425, 16.324], [10.165, 3.134, 23.195], [2.254, 8.386, 22.094], [4.917, 3.134, 23.197], [6.389, 10.134, 21.805], [5.209, 2.701, 18.358], [2.464, 9.712, 14.152], [8.918, 6.633, 21.609], [9.824, 0.008, 19.721], [8.868, 1.387, 23.567], [10.165, 6.634, 23.195], [10.166, 10.133, 23.196], [7.502, 1.384, 22.091], [10.44, 8.863, 17.394], [2.211, 1.73, 15.609], [3.803, 6.939, 19.448], [8.406, 3.533, 13.213], [8.917, 10.133, 21.61], [3.619, 8.387, 23.57], [0.23, 6.432, 19.647], [4.838, 8.654, 19.362], [3.619, 4.891, 23.571], [2.253, 4.887, 22.095], [7.132, 6.534, 19.377], [1.07, 3.399, 17.242], [0.809, 4.884, 23.617], [3.619, 1.388, 23.57], [8.869, 4.886, 23.568], [1.14, 6.636, 21.806], [8.725, 10.006, 18.189], [8.919, 3.135, 21.609], [6.062, 8.384, 23.615], [2.11, 5.236, 19.925], [6.39, 3.134, 21.806], [4.797, 6.218, 14.889], [4.916, 10.134, 23.196], [5.701, 5.754, 16.526], [7.592, 4.756, 20.08], [6.061, 1.384, 23.618], [4.992, 0.909, 19.305], [1.14, 3.135, 21.808], [1.14, 10.136, 21.807], [7.503, 4.884, 22.092], [2.268, 1.446, 20.039], [2.252, 1.386, 22.096], [0.086, 2.017, 16.032], [0.277, 0.008, 16.16], [7.502, 8.385, 22.092], [3.092, 10.188, 19.346], [2.372, 8.3, 19.996], [10.178, 1.983, 19.286], [3.668, 10.136, 21.612], [4.916, 6.634, 23.195], [6.389, 6.634, 21.805], [3.668, 6.637, 21.611], [10.181, 8.377, 19.559], [7.736, 1.175, 19.98], [0.811, 8.385, 23.619], [0.977, 6.834, 17.828], [3.282, 3.239, 18.416], [1.391, 3.238, 19.292], [5.366, 5.77, 18.781], [10.194, 4.48, 19.563], [0.811, 1.384, 23.619], [1.771, 8.416, 16.436], [6.061, 4.883, 23.617], [3.336, 6.833, 17.461], [7.012, 7.188, 17.341], [7.398, 8.414, 20.018], [1.122, 10.19, 18.641], [5.717, 7.886, 11.764], [10.367, 2.601, 14.199], [2.196, 10.3, 15.806], [9.208, 2.471, 13.523], [2.1, 7.322, 17.173], [7.819, 3.567, 16.886], [8.704, 3.188, 19.609], [8.801, 1.197, 13.194], [5.985, 10.069, 17.199], [4.844, 0.266, 17.008], [9.152, 7.73, 16.351], [8.825, 2.771, 16.492], [8.897, 6.405, 18.355], [7.376, 4.69, 16.26], [2.848, 7.104, 13.938], [8.406, 7.088, 17.227], [2.772, 4.984, 15.103], [3.445, 6.095, 14.615]]}, "structure_after_r2SCAN": {"cell_angstrom": [10.5, 10.5, 29.0], "elements": "O Si O Si O O O O O O Si O Si O O O O Si O Si O O O Si O O Si O O O O Si Si Si O O Si O Si O O O O O O O Si Si Si O Si O Si Si O Si O O O O Si O Si Si O O O O O O Si O O Hf O O Hf Hf Hf Hf O Hf O O Hf O Hf Hf Hf Hf O Hf O O O Hf O O Hf Hf O O O O O O O O O O O Hf Hf O O O O O Hf O Hf Hf O Hf Hf O O O Hf O O O O O O O Hf O O O O O O O O O O O Ga B B B Ga O O B O O O O O B O B", "tags": "01110011101001001010010001100110000011100011000111010000011110111111101121121222211212222111122112211222212212121121222121121112222112111112121111111111111111111111", "positions_angstrom": [[3.092, 1.121, 7.747], [1.808, 8.635, 13.482], [7.62, 7.116, 10.72], [7.058, 8.599, 11.123], [2.183, 6.984, 5.956], [3.866, 6.94, 7.996], [1.838, 2.277, 9.684], [10.324, 7.428, 10.624], [4.162, 2.636, 11.092], [9.058, 6.115, 8.665], [2.85, 10.193, 11.096], [5.565, 9.463, 7.588], [1.804, 0.98, 8.712], [0.466, 4.976, 10.034], [3.583, 2.873, 5.933], [0.832, 9.074, 6.594], [8.523, 1.426, 10.582], [8.568, 6.41, 7.154], [2.015, 10.167, 9.681], [7.041, 9.083, 8.15], [3.903, 4.361, 8.23], [0.237, 8.194, 13.137], [1.005, 6.893, 8.267], [4.42, 4.039, 6.716], [9.868, 6.897, 6.265], [3.045, 10.735, 17.545], [5.281, 1.492, 10.83], [9.535, 0.22, 5.586], [8.294, 2.97, 8.215], [2.297, 1.0, 11.918], [4.41, 0.096, 10.685], [8.001, 0.454, 6.119], [0.483, 0.132, 6.321], [3.167, 1.306, 6.142], [6.786, 10.088, 5.381], [8.024, 4.979, 6.532], [1.667, 5.062, 11.122], [6.536, 5.337, 12.255], [8.052, 4.726, 12.118], [7.524, 7.674, 7.396], [7.779, 2.079, 5.94], [0.487, 0.898, 7.768], [6.91, 9.327, 9.71], [9.163, 5.881, 12.468], [7.997, 10.326, 7.648], [5.934, 3.531, 6.922], [3.774, 6.914, 6.352], [7.8, 2.652, 9.75], [2.555, 2.388, 11.145], [2.588, 8.909, 12.039], [7.532, 3.424, 6.864], [5.374, 5.891, 9.879], [3.947, 5.738, 9.103], [5.308, 9.598, 5.991], [4.627, 8.132, 5.64], [0.841, 7.464, 6.743], [4.285, 0.281, 5.574], [6.234, 2.129, 9.656], [6.332, 1.232, 12.052], [7.899, 9.631, 12.025], [7.894, 0.766, 11.949], [4.343, 5.45, 5.888], [10.452, 6.378, 9.389], [6.162, 6.454, 11.154], [8.071, 4.008, 10.639], [1.247, 6.035, 12.314], [1.932, 3.667, 11.862], [2.908, 5.699, 10.316], [6.906, 3.632, 18.504], [1.712, 0.873, 5.509], [10.396, 6.923, 12.182], [4.327, 2.182, 17.098], [3.203, 3.621, 21.987], [6.11, 10.527, 19.386], [4.534, 4.523, 17.199], [8.403, 8.868, 23.942], [2.667, 3.719, 16.701], [9.7, 3.616, 23.57], [1.789, 8.869, 22.469], [4.452, 3.617, 23.571], [5.924, 10.617, 22.18], [4.845, 3.216, 18.792], [1.939, 9.985, 14.334], [8.452, 7.116, 21.984], [9.298, 0.484, 20.073], [8.403, 1.87, 23.942], [9.7, 7.116, 23.57], [9.701, 10.616, 23.571], [7.037, 1.867, 22.466], [10.007, 9.366, 17.718], [1.823, 2.095, 15.89], [3.328, 7.399, 19.806], [8.176, 3.559, 13.206], [8.452, 10.616, 21.984], [3.154, 8.87, 23.945], [-0.166, 6.968, 20.009], [4.313, 9.19, 19.684], [3.154, 5.373, 23.946], [1.788, 5.37, 22.47], [6.75, 7.028, 19.765], [0.772, 3.744, 17.597], [0.344, 5.367, 23.992], [3.154, 1.87, 23.944], [8.403, 5.368, 23.942], [0.675, 7.119, 22.181], [8.254, 10.469, 18.513], [8.454, 3.617, 21.983], [5.597, 8.866, 23.99], [1.717, 5.756, 20.285], [5.925, 3.616, 22.181], [4.446, 6.634, 15.249], [4.451, 10.616, 23.571], [5.301, 6.265, 16.926], [7.153, 5.223, 20.454], [5.596, 1.866, 23.992], [4.522, 1.398, 19.639], [0.674, 3.617, 22.182], [0.675, 10.619, 22.182], [7.038, 5.367, 22.466], [1.818, 1.922, 20.403], [1.787, 1.868, 22.47], [-0.287, 2.448, 16.339], [-0.171, 0.441, 16.446], [7.037, 8.867, 22.467], [2.598, 10.663, 19.668], [1.886, 8.76, 20.365], [9.741, 2.47, 19.687], [3.203, 10.618, 21.986], [4.451, 7.116, 23.57], [5.924, 7.116, 22.179], [3.203, 7.12, 21.986], [9.701, 8.874, 19.952], [7.243, 1.578, 20.346], [0.345, 8.867, 23.994], [0.579, 7.38, 18.206], [2.932, 3.76, 18.857], [1.003, 3.707, 19.632], [4.953, 6.336, 19.205], [9.822, 4.984, 19.937], [0.345, 1.866, 23.994], [1.348, 8.888, 16.734], [5.596, 5.366, 23.992], [2.923, 7.324, 17.794], [6.617, 7.702, 17.748], [6.902, 8.909, 20.398], [0.63, 10.677, 18.987], [5.657, 7.934, 11.721], [10.01, 2.796, 14.47], [1.738, 10.679, 15.966], [8.994, 2.552, 13.616], [1.693, 7.824, 17.498], [7.49, 4.09, 17.272], [8.338, 3.737, 19.974], [8.754, 1.262, 13.222], [5.477, 10.654, 17.511], [4.307, 0.812, 17.351], [8.753, 8.168, 16.712], [8.517, 3.339, 16.838], [8.508, 6.88, 18.738], [7.017, 5.239, 16.72], [2.438, 7.38, 14.292], [8.008, 7.551, 17.604], [2.507, 5.264, 15.465], [3.106, 6.415, 14.966]]}, "run_times": ["melt and quench of 2 cells with the learned potential PET-MAD, 64 runs (164 atoms): 2,203 to 5,410 s each on 4 vCPUs (AMD EPYC, Intel Xeon).", "r²SCAN relaxation, 128 runs (164 atoms): 99 to 746 s each on 16 vCPUs (AMD EPYC, Intel Xeon).", "HSE06 single point, 4 runs (164 atoms): 382 to 985 s each on 16 vCPUs (AMD EPYC, Intel Xeon)."]}